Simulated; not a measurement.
{"material": "amorphous Zn₆₀In₃₀W₁₀ oxide", "nominal_atomic_percent": {"In": 12.77, "O": 57.45, "W": 4.26, "Zn": 25.53}, "how_its_cells_were_made": "The learned potential PET-MAD-S 1.6 cooled 6 melts of about 99 atoms (starting temperature 3000 to 3500 K) at 66 to 76 K/ps, with its pressure corrected to DFT's, to 45% of their starting temperature, and then to 300 K in a few ps. VASP, in r²SCAN+rVV10 without spin, then relaxed each glass's atoms and volume at 0 K. Springs kept the hot anions from pairing. So fast a quench leaves more disorder than a real glass has, and the composition may really crystallise or unmix.", "cell": "Number 4 of 6. One cell's values scatter about the glass's.", "atoms_in_the_cell": {"In": 12, "O": 55, "W": 4, "Zn": 25}, "structure": {"method": "A learned potential's quench, last relaxed in r²SCAN+rVV10 by our DFT code.", "cubic_cell_side_angstrom": 10.641, "positions_angstrom": {"In": [[6.24, 4.31, 0.53], [6.09, 5.98, 7.82], [3.79, 1.14, 0.58], [0.98, 3.51, 1.2], [9.09, 5.26, 6.12], [8.27, 10.39, 4.39], [5.41, 0.08, 6.04], [8.74, 1.85, 1.15], [3.08, 6.55, 0.03], [1.44, 7.71, 7.51], [8.46, 8.28, 7.35], [3.14, 2.71, 4.66]], "O": [[8.4, 10.64, 2.29], [10.21, 7.03, 6.72], [7.18, 2.94, 2.19], [2.54, 4.53, 0.15], [1.83, 1.63, 0.64], [7.04, 9.43, 5.8], [9.89, 5.65, 4.12], [9.7, 3.13, 7.86], [9.93, 2.88, 2.63], [5.3, 4.92, 6.2], [4.75, 2.93, 1.24], [0.77, 9.61, 3.33], [3.26, 7.03, 6.82], [9.55, 1.03, 5.35], [8.83, 8.36, 4.11], [4.32, 1.9, 6.18], [3.92, 9.72, 4.96], [2.62, 3.73, 7.73], [1.3, 1.26, 8.04], [0.89, 5.49, 2.19], [7.63, 2.76, 10.07], [7.95, 4.88, 8.04], [7.51, 6.7, 6.26], [1.58, 7.52, 9.53], [7.95, 3.64, 5.36], [2.76, 4.85, 4.9], [1.58, 1.44, 5.15], [6.28, 8.18, 0.75], [5.8, 0.67, 1.54], [6.51, 1.07, 4.26], [4.41, 7.46, 9.37], [10.32, 5.37, 9.5], [1.14, 9.27, 6.15], [6.82, 10.31, 9.77], [5.33, 4.73, 9.29], [7.43, 5.71, 3.07], [8.03, 5.29, 0.03], [5.25, 7.21, 4.06], [9.92, 0.26, 0.19], [9.25, 10.18, 7.65], [9.08, 8.1, 9.52], [5.13, 3.53, 3.83], [2.09, 3.59, 3.02], [4.15, 9.83, 10.6], [4.83, 5.66, 1.39], [6.76, 1.61, 7.18], [6.7, 7.84, 8.6], [1.53, 7.0, 4.31], [3.91, 1.34, 3.13], [4.37, 1.86, 9.3], [3.1, 7.74, 1.7], [10.13, 2.97, 10.5], [10.2, 7.79, 1.56], [4.77, 9.85, 7.92], [0.38, 3.99, 5.42]], "W": [[5.63, 1.92, 2.9], [1.12, 5.23, 3.99], [9.04, 4.17, 9.37], [5.26, 9.05, 9.43]], "Zn": [[6.99, 7.74, 4.71], [10.62, 8.27, 4.91], [0.21, 0.22, 6.75], [8.97, 6.84, 2.74], [1.44, 8.0, 2.43], [7.63, 7.19, 10.39], [0.9, 3.11, 7.16], [5.85, 5.33, 4.23], [10.17, 9.79, 1.82], [5.0, 7.46, 2.13], [8.52, 2.09, 6.61], [3.62, 4.34, 2.01], [6.34, 1.59, 9.07], [8.82, 10.06, 9.5], [0.04, 2.19, 4.26], [3.82, 7.86, 5.22], [0.65, 1.22, 9.82], [3.67, 3.76, 9.4], [8.38, 4.02, 3.44], [3.19, 1.65, 7.75], [7.0, 9.86, 1.2], [6.02, 3.15, 6.23], [2.15, 10.3, 4.58], [3.38, 5.14, 6.7], [10.55, 7.22, 10.37]]}}, "density": {"method": "The volume that VASP's r²SCAN+rVV10 gave after the learned potential's quench.", "known_error": "It was 4% from the measured density (root mean square) in 45 oxide glasses and dense films.", "g_per_cm3": 6.38}, "thermal_conductivity": {"method": "Calculated by the harmonic theory of Allen and Feldman, in r²SCAN+rVV10 without spin, by our plane-wave PAW DFT code. That relaxed the cell's atoms again at its volume, to 0.003 eV/Å, and found its force constants by perturbation theory, at 500 eV and Γ. They were interpolated to 4×4×4 wavevectors, with the long-ranged forces of the Born charges. A mode's diffusivity sums its couplings to the others by the heat flux, and we gave that sum's delta function a Gaussian's standard deviation of 0.97 meV, which is four spacings of the lower half of the modes. The modes have Bose–Einstein statistics, and the structure is frozen at every temperature. Anharmonicity, the long free paths of sound waves, any electrons' heat and a film's interfaces are left out.", "known_error": "It usually reads low, and it failed its check on films. For about 55 bulk oxide glasses at room temperature, it gave a median 0.8 of the measured value, and 0.65 to 1.1 for eight in ten. About a quarter of those were measured as diffusivities, which we multiplied by our own heat capacities. For 19 oxide and nitride films the median was 0.8 too, but that range was 0.5 to 1.6, and it predicted the changes between one laboratory's films no better than assuming none. In–Zn and In–Ga–Zn oxides read 0.45 to 0.75, and no oxide of Hf or Zr could be checked. Other temperatures are nearly unchecked, and the cold values can be much lower still, as Si₃N₄'s was at 100 K.", "cautions": ["Some of these results are doubtful; see the notes after them."], "at_300_k_w_per_m_k": 0.708, "along_x_y_and_z_at_300_k_w_per_m_k": [0.726, 0.698, 0.7], "by_temperature_w_per_m_k": {"100 K": 0.418, "150 K": 0.536, "200 K": 0.616, "250 K": 0.67, "300 K": 0.708, "400 K": 0.753, "500 K": 0.778, "600 K": 0.792}, "notes_on_the_results": {"cautions": ["In this cell, the Bragg reflections are near or over our limit for a glass, so there may be some crystalline order."]}}, "dielectric_response": {"method": "Perturbation theory in r²SCAN+rVV10 by our DFT code, on a shifted 2×2×2 mesh, with the ions' part from the harmonic modes at Γ. One soft mode can dominate that part in a cell.", "known_error": "These weren't themselves checked against measurements. In 356 oxide cells both constants were a median 2% above those of a method in VASP, whose static constant erred by about 25% against measured oxides. That one was 1.6 to 1.8 times too high for five of nine films with much La or Zr, and only 0.4 to 0.6 of the four highest measured constants, those of Nb₂O₅, SrTa₂O₆, LaLuO₃ and a bismuth borate.", "electronic_dielectric_constant": 4.44, "static_dielectric_constant": 16.2, "mean_born_charges_e": {"In": 3.32, "O": -2.15, "W": 6.21, "Zn": 2.14}}, "run_times": ["r²SCAN+rVV10 relaxation, perturbation theory with a field and Allen–Feldman sums in our DFT code (96 atoms): 524 s on 16 vCPUs (AMD EPYC)."]}